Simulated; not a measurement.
{"formula": "MnPdCu2", "space_group": "Pmmn", "property": "plasma frequency and Fermi velocity", "method": {"name": "r²SCAN", "program": "The DFT code and BoltzTraP2 26.3.1", "known_error": "In our tests on 28 metals, its plasma frequencies missed the measured ones by 13% in the median and were mostly too high, most of all in the magnets Fe and FeSn, at 1.7 and 2.6 times the measured."}, "notes": ["BoltzTraP2 interpolated the bands from 2160 irreducible k-points. The sums over the Fermi surface are at 300 K, without spin–orbit coupling. The plasma frequency is Drude's, unscreened. All electrons are taken to have one mean free path λ, which isn't calculated. Correlations that make electrons heavier are left out.", "These are the figures of the magnetic order that is given, and can change much with that order.", "The remaining notes are on the crystal's structure and ground state.", "r²SCAN can give a metal moments that are too large, or that the real one lacks, and can choose the wrong order."], "structure": {"origin_choice": 2, "cell": {"a": 4.335, "b": 5.276, "c": 4.624}, "sites": [["Mn", "2a", 0.25, 0.25, 0.1649], ["Pd", "2b", 0.25, 0.75, 0.1693], ["Cu", "4e", 0.25, 0.5001, 0.6592]], "relaxed_in": "r²SCAN", "starting_structure": "a calculated one from the Open Quantum Materials Database"}, "values": {"plasma_frequency_eV": 6.21, "rms_fermi_velocity_1e5_m_per_s": 7.1, "resistivity_times_mean_free_path_1e-16_ohm_m2": 10.0, "lowest_plasma_frequency_eV": 5.85, "highest_plasma_frequency_eV": 6.53, "resistivity_times_mean_free_path_along_best_axis_1e-16_ohm_m2": 9.13, "resistivity_times_mean_free_path_along_worst_axis_1e-16_ohm_m2": 10.8, "spin_polarisation_of_current_percent": 40}, "ground_state": {"method": "r²SCAN", "program": "dft", "energy_above_hull_meV_per_atom": 79, "magnetic_order": "ferromagnetic"}, "notes_on_the_results": {"notes": ["The plasma frequency is 6.53 eV along a, 6.23 along c and 5.85 along b, with a root mean square of 6.21.", "The resistivity times λ is 9.13 × 10⁻¹⁶ Ω m² along a, 10.3 along c and 10.8 along b, with a harmonic mean of 10.0.", "The mean plasma frequency is 5.19 eV for the majority spin and 3.42 eV for the minority spin, which add in squares. In these sums the two spins have 0.14 and 0.25 states per eV and atom, with root-mean-square velocities of 9.92 and 4.87 × 10⁵ m/s. With one relaxation time, the current's spin polarisation is 40%, in favour of the majority spin."]}, "run_times": {"this_property": ["r²SCAN single point with band energies, 12 runs (8 atoms, 864 k-points, spin-polarised): from 26 s (bands at 392 k-points) to 69 s (bands at 432 k-points) on 16 vCPUs (Intel Xeon), summing to 8.7 min.", "BoltzTraP2, band interpolation and Boltzmann transport, 4 runs (8 atoms, 12 bands): from 23 s (128 irreducible k-points) to 44 s (2,160 irreducible k-points) on 4 vCPUs (Intel Xeon), summing to 2.0 min.", "Together these used 2.5 vCPU-hours."]}}